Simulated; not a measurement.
{"formula": "Ca3Pd2Sb3", "space_group": "Cmcm", "property": "orbital make-up of the electronic states", "method": {"name": "r²SCAN, with Löwdin's projections of the states", "program": "our DFT code", "known_error": "In our tests on 61 crystals, our DFT code and VASP agreed within 0.05 eV on a centre and 1 point on a share nine times in ten, but another choice of orbitals often changes a share by 10 to 60% of itself, and typically moves a centre by 0.1 eV, or by 0.3 for an early metal's d and 0.7 for a metal's p."}, "notes": ["Our DFT code projects the states on free atoms' orbitals, made orthogonal by Löwdin's method, and our own script averages over energy, so counts and shares are approximate.", "A shell's centre is the mean energy of the middle 80% of its filled states, over all its element's atoms, and its marks are the means around their 10% and 90% points. Its count includes its share of the bonds, so a formally empty shell has one too.", "Energies are from the Fermi level, and states are counted down to −12 eV, or −17 for Sb 5s and Sb 5p. A shell may have gaps between its marks, so its centre is a mean and needn't be a level. Weight in a distant band can pull a mark far out, and the centre too.", "Densities of states are of both spins, and are converged to about 5%, except beside narrow peaks and in dips. Those at the Fermi level are averaged over about 0.1 eV, so beside a steep edge they take in its tail.", "The rest of the states lies in shells that aren't named, such as most elements' outer s, or in no orbital, as between the atoms. Most metals' empty p shells aren't projected on, so their neighbours' counts and shares take in part of that weight.", "The empty d shell of Ca is projected on for the shares, and not for the counts.", "The d shell of Ca is wide enough to take in part of the neighbours' states, so its weight at the Fermi level can be too high.", "These states are calculated without spin–orbit coupling, which would split Sb 5p."], "structure": {"cell": {"a": 4.613, "b": 11.108, "c": 15.327}, "sites": [["Ca", "4c", 0, 0.1363, 0.25], ["Ca", "8f", 0, 0.4122, 0.1097], ["Pd", "8f", 0, 0.2956, 0.5994], ["Sb", "4c", 0, 0.8394, 0.25], ["Sb", "8f", 0, 0.1208, 0.0375]], "relaxed_in": "r²SCAN", "starting_structure": "a calculated one from the Alexandria database"}, "values": {"filled_shells": {"Pd 4d": {"electrons_per_atom": 9.5, "centre_eV": -3.16, "lower_mark_eV": -4.4, "upper_mark_eV": -1.6}, "Sb 5s": {"electrons_per_atom": 1.7, "centre_eV": -9.7, "lower_mark_eV": -11.1, "upper_mark_eV": -5.5}, "Sb 5p": {"electrons_per_atom": 4.2, "centre_eV": -2.93, "lower_mark_eV": -5.0, "upper_mark_eV": -0.7}}, "states_at_the_fermi_level_per_eV_per_atom": 0.26, "mean_states_per_eV_per_atom_in_ranges_from_the_fermi_level": {"−1.5 to 0 eV": 0.46, "−0.3 to 0 eV": 0.3, "0 to 0.3 eV": 0.23, "0 to 1.5 eV": 0.35}, "shares_at_the_fermi_level_percent": {"Sb 5p": 48, "Ca 3d": 23, "Pd 4d": 21, "Sb 5s": 3, "the rest": 6}, "states_at_the_fermi_level_per_eV_per_atom_of_its_element": {"Ca 3d": 0.16, "Pd 4d": 0.21, "Sb 5s": 0.018, "Sb 5p": 0.33}}, "ground_state": {"method": "r²SCAN", "program": "our DFT code", "energy_above_hull_meV_per_atom": 15, "magnetic_order": "none"}, "notes_on_the_results": {"notes": ["Within 1.5 eV of the Fermi level the density of states, per eV and atom and averaged over about 0.1 eV, is highest (0.73) at +1.30 eV. Within 1.5 eV of the Fermi level it is lowest (0.17) at +0.35 eV."]}, "run_times": {"this_property": ["Our DFT code, r²SCAN single point with density of states, 2 runs (16 atoms, 192 k-points, 1,280-point k-mesh for the density of states): 61 to 65 s each on 16 vCPUs (AMD EPYC).", "Of these, the runs added for the analysis of the shells (methods run: r²SCAN) used 16 vCPU-minutes.", "Of these, the runs added for the analysis of the Fermi level (methods run: r²SCAN) used 17 vCPU-minutes.", "A calculation may also rest on runs that weren't added for it."]}}